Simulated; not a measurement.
{"formula": "MgTi2Ir5B2", "space_group": "P4/mbm", "property": "orbital make-up of the electronic states", "method": {"name": "r²SCAN, with Löwdin's projections of the states", "program": "our DFT code", "known_error": "In our tests on 61 crystals, our DFT code and VASP agreed within 0.05 eV on a centre and 1 point on a share nine times in ten, but another choice of orbitals often changes a share by 10 to 60% of itself, and typically moves a centre by 0.1 eV, or by 0.3 for an early metal's d and 0.7 for a metal's p."}, "notes": ["Our DFT code projects the states on free atoms' orbitals, made orthogonal by Löwdin's method, and our own script averages over energy, so counts and shares are approximate.", "A shell's centre is the mean energy of the middle 80% of its filled states, over all its element's atoms, and its marks are the means around their 10% and 90% points. Its count includes its share of the bonds, so a formally empty shell has one too.", "Energies are from the Fermi level, and states are counted down to −12 eV, or −17 for Ti 3d and B 2p. A shell may have gaps between its marks, so its centre is a mean and needn't be a level. Weight in a distant band can pull a mark far out, and the centre too.", "Densities of states are of both spins, and are converged to about 5%, except beside narrow peaks and in dips. Those at the Fermi level are averaged over about 0.1 eV, so beside a steep edge they take in its tail.", "The rest of the states lies in shells that aren't named, such as most elements' outer s, or in no orbital, as between the atoms. Most metals' empty p shells aren't projected on, so their neighbours' counts and shares take in part of that weight.", "These states are calculated without spin–orbit coupling, which would split Ir 5d."], "caution": "The crystal's structure or ground state is in some doubt; see the notes after the results.", "values": {"filled_shells": {"Ti 3d": {"electrons_per_atom": 2.8, "centre_eV": -2.84, "lower_mark_eV": -6.1, "upper_mark_eV": -0.7}, "Ir 5d": {"electrons_per_atom": 8.0, "centre_eV": -4.07, "lower_mark_eV": -7.0, "upper_mark_eV": -1.9}, "B 2p": {"electrons_per_atom": 2.6, "centre_eV": -6.0, "lower_mark_eV": -8.4, "upper_mark_eV": -2.1}}, "states_at_the_fermi_level_per_eV_per_atom": 0.17, "mean_states_per_eV_per_atom_in_ranges_from_the_fermi_level": {"−1.5 to 0 eV": 0.28, "−0.3 to 0 eV": 0.14, "0 to 0.3 eV": 0.28, "0 to 1.5 eV": 0.89}, "shares_at_the_fermi_level_percent": {"Ir 5d": 50, "Ti 3d": 39, "B 2p": 5, "the rest": 6}, "states_at_the_fermi_level_per_eV_per_atom_of_its_element": {"Ti 3d": 0.32, "Ir 5d": 0.17, "B 2p": 0.04}}, "structure": {"cell": {"a": 9.335, "c": 2.972}, "sites": [["Mg", "2a", 0, 0, 0], ["Ti", "4g", 0.1773, 0.6773, 0], ["Ir", "2c", 0, 0.5, 0.5], ["Ir", "8j", 0.0711, 0.2181, 0.5], ["B", "4g", 0.3748, 0.8748, 0]], "relaxed_in": "r²SCAN", "starting_structure": "a calculated one from the Alexandria database"}, "ground_state": {"method": "r²SCAN", "program": "our DFT code", "energy_above_hull_meV_per_atom": 76, "magnetic_order": "antiferromagnetic", "kind_of_order_is_decided_in_this_method": false}, "notes_on_the_results": {"notes": ["Within 1.5 eV of the Fermi level the density of states, per eV and atom and averaged over about 0.1 eV, is highest (1.44) at +0.60 eV. Within 1.5 eV of the Fermi level it is lowest (0.13) at −0.20 eV.", "The remaining notes are on the crystal's structure and ground state.", "The magnetic order is undecided, since the lowest states are too close to rank with confidence. DFT often gives a metal weak moments that the real one lacks, so this one's may not be real."]}, "run_times": {"this_property": ["Our DFT code, r²SCAN single point with density of states (40 atoms, 108 k-points, 550-point k-mesh for the density of states, spin-polarised): 9.1 min on 16 vCPUs (Intel Xeon)."]}}